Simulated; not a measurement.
{"formula": "Y3Ni7Al2", "space_group": "R-3m", "property": "orbital make-up of the electronic states", "method": {"name": "r²SCAN, with Löwdin's projections of the states", "program": "our DFT code", "known_error": "In our tests on 61 crystals, our DFT code and VASP agreed within 0.05 eV on a centre and 1 point on a share nine times in ten, but another choice of orbitals often changes a share by 10 to 60% of itself, and typically moves a centre by 0.1 eV, or by 0.3 for an early metal's d and 0.7 for a metal's p."}, "notes": ["Our DFT code projects the states on free atoms' orbitals, made orthogonal by Löwdin's method, and our own script averages over energy, so counts and shares are approximate.", "A shell's centre is the mean energy of the middle 80% of its filled states, over all its element's atoms, and its marks are the means around their 10% and 90% points. Its count includes its share of the bonds, so a formally empty shell has one too.", "Energies are from the Fermi level, and states are counted down to −12 eV, or −17 for Y 4d and Al 3p. A shell may have gaps between its marks, so its centre is a mean and needn't be a level. Weight in a distant band can pull a mark far out, and the centre too.", "Densities of states are of both spins, and are converged to about 5%, except beside narrow peaks and in dips. Those at the Fermi level are averaged over about 0.1 eV, so beside a steep edge they take in its tail.", "The rest of the states lies in shells that aren't named, such as most elements' outer s, or in no orbital, as between the atoms. Most metals' empty p shells aren't projected on, so their neighbours' counts and shares take in part of that weight.", "The d shell of Y is wide enough to take in part of the neighbours' states, so its weight in the filled states and at the Fermi level can be too high."], "values": {"filled_shells": {"Y 4d": {"electrons_per_atom": 2.3, "centre_eV": -2.5, "lower_mark_eV": -5.1, "upper_mark_eV": -0.6}, "Ni 3d": {"electrons_per_atom": 8.9, "centre_eV": -2.03, "lower_mark_eV": -3.3, "upper_mark_eV": -0.9}, "Al 3p": {"electrons_per_atom": 2.4, "centre_eV": -3.6, "lower_mark_eV": -6.6, "upper_mark_eV": -0.7}}, "states_at_the_fermi_level_per_eV_per_atom": 0.68, "mean_states_per_eV_per_atom_in_ranges_from_the_fermi_level": {"−1.5 to 0 eV": 1.3, "−0.3 to 0 eV": 0.57, "0 to 0.3 eV": 0.69, "0 to 1.5 eV": 0.71}, "shares_at_the_fermi_level_percent": {"Ni 3d": 49, "Y 4d": 22, "Al 3p": 10, "the rest": 19}, "states_at_the_fermi_level_per_eV_per_atom_of_its_element": {"Y 4d": 0.6, "Ni 3d": 0.58, "Al 3p": 0.4}}, "structure": {"cell": {"a": 5.126, "c": 23.532}, "sites": [["Y", "3a", 0, 0, 0], ["Y", "6c", 0, 0, 0.1404], ["Ni", "3b", 0, 0, 0.5], ["Ni", "18h", 0.1645, 0.8355, 0.4151], ["Al", "6c", 0, 0, 0.3322]], "relaxed_in": "r²SCAN", "starting_structure": "a calculated one from the Alexandria database"}, "ground_state": {"method": "r²SCAN", "program": "our DFT code", "energy_above_hull_meV_per_atom": 19, "magnetic_order": "none"}, "notes_on_the_results": {"notes": ["Within 1.5 eV of the Fermi level the density of states, per eV and atom and averaged over about 0.1 eV, is highest (2.81) at −1.30 eV. It stays above half of that from −2.83 to −1.02 eV, which reaches beyond those 1.5 eV. Within 1.5 eV of the Fermi level it is lowest (0.38) at the upper end of that range."]}, "run_times": {"this_property": ["Our DFT code, r²SCAN single point with density of states (12 atoms, 8×8×8 k-mesh, 15×15×15 k-mesh for the density of states): 32 s on 16 vCPUs (AMD EPYC)."]}}